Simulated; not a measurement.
{"formula": "Sr2RhZn3Ge4", "space_group": "P-4m2", "property": "orbital make-up of the electronic states", "method": {"name": "r²SCAN, with Löwdin's projections of the states", "program": "our DFT code", "known_error": "In our tests on 61 crystals, our DFT code and VASP agreed within 0.05 eV on a centre and 1 point on a share nine times in ten, but another choice of orbitals often changes a share by 10 to 60% of itself, and typically moves a centre by 0.1 eV, or by 0.3 for an early metal's d and 0.7 for a metal's p."}, "notes": ["Our DFT code projects the states on free atoms' orbitals, made orthogonal by Löwdin's method, and our own script averages over energy, so counts and shares are approximate.", "A shell's centre is the mean energy of the middle 80% of its filled states, over all its element's atoms, and its marks are the means around their 10% and 90% points. Its count includes its share of the bonds, so a formally empty shell has one too.", "In our tests against measurement (in arXiv:1505.05245 and arXiv:2007.11150), r²SCAN put the d states of Zn and Cd 1.6 to 3.2 eV too high.", "Energies are from the Fermi level, and states are counted down to −12 eV, or −17 for Zn 3d, Ge 4s and Ge 4p. A shell may have gaps between its marks, so its centre is a mean and needn't be a level. Weight in a distant band can pull a mark far out, and the centre too.", "Densities of states are of both spins, and are converged to about 5%, except beside narrow peaks and in dips. Those at the Fermi level are averaged over about 0.1 eV, so beside a steep edge they take in its tail.", "The rest of the states lies in shells that aren't named, such as most elements' outer s, or in no orbital, as between the atoms. Most metals' empty p shells aren't projected on, so their neighbours' counts and shares take in part of that weight.", "The empty d shell of Sr is projected on for the shares, and not for the counts.", "The d shell of Sr is wide enough to take in part of the neighbours' states, so its weight at the Fermi level can be too high."], "values": {"filled_shells": {"Rh 4d": {"electrons_per_atom": 8.5, "centre_eV": -2.29, "lower_mark_eV": -4.0, "upper_mark_eV": -0.6}, "Zn 3d": {"electrons_per_atom": 9.9, "centre_eV": -7.74, "lower_mark_eV": -8.0, "upper_mark_eV": -7.4}, "Ge 4s": {"electrons_per_atom": 1.7, "centre_eV": -8.63, "lower_mark_eV": -10.7, "upper_mark_eV": -3.4}, "Ge 4p": {"electrons_per_atom": 3.5, "centre_eV": -2.99, "lower_mark_eV": -6.6, "upper_mark_eV": -0.7}}, "states_at_the_fermi_level_per_eV_per_atom": 0.46, "mean_states_per_eV_per_atom_in_ranges_from_the_fermi_level": {"−1.5 to 0 eV": 0.46, "−0.3 to 0 eV": 0.46, "0 to 0.3 eV": 0.36, "0 to 1.5 eV": 0.28}, "shares_at_the_fermi_level_percent": {"Ge 4p": 41, "Rh 4d": 22, "Sr 4d": 18, "Ge 4s": 6, "Zn 3d": 1, "the rest": 11}, "states_at_the_fermi_level_per_eV_per_atom_of_its_element": {"Sr 4d": 0.42, "Rh 4d": 1.0, "Zn 3d": 0.018, "Ge 4s": 0.069, "Ge 4p": 0.47}}, "structure": {"cell": {"a": 4.373, "c": 10.387}, "sites": [["Sr", "2g", 0, 0.5, 0.2471], ["Rh", "1a", 0, 0, 0], ["Zn", "1b", 0.5, 0.5, 0], ["Zn", "2g", 0, 0.5, 0.6343], ["Ge", "1c", 0.5, 0.5, 0.5], ["Ge", "1d", 0, 0, 0.5], ["Ge", "2g", 0, 0.5, 0.8784]], "relaxed_in": "r²SCAN", "starting_structure": "a calculated one from the Alexandria database"}, "ground_state": {"method": "r²SCAN", "program": "our DFT code", "energy_above_hull_meV_per_atom": 82, "magnetic_order": "none"}, "notes_on_the_results": {"notes": ["Within 1.5 eV of the Fermi level the density of states, per eV and atom and averaged over about 0.1 eV, is highest (0.55) at −0.50 eV. It stays above half of that from −0.78 to +0.62 eV. Within 1.5 eV of the Fermi level it is lowest (0.18) at the upper end of that range."]}, "run_times": {"this_property": ["Our DFT code, r²SCAN single point with density of states, 2 runs (10 atoms, 256 k-points, 1,575-point k-mesh for the density of states): 51 to 56 s each on 16 vCPUs (Intel Xeon).", "Of these, the runs added for the analysis of the shells (methods run: r²SCAN) used 15 vCPU-minutes.", "Of these, the runs added for the analysis of the Fermi level (methods run: r²SCAN) used 14 vCPU-minutes.", "A calculation may also rest on runs that weren't added for it."]}}